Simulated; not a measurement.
{"formula": "MnCrNbTe4", "space_group": "Cm", "property": "altermagnetism and spin splitting", "method": {"name": "r²SCAN", "program": "dft", "known_error": "Its classing of a given order agreed with a second analysis for all 137 antiferromagnets in our tests, so it is as sure as the calculated order and structure."}, "notes": ["These values belong to the calculated collinear order, which may well not be the real one, and another order would have others.", "In the calculated order, spins are opposed in all of the Mn–Nb pairs at 3.11 Å and in none of the Cr–Mn pairs at 3.41 Å. The real crystal's pattern can be another.", "The values leave out spin–orbit coupling.", "The remaining notes are on the crystal's structure and ground state.", "r²SCAN can give a metal moments that are too large, or that the real one lacks, and can choose the wrong order."], "values": {"is_altermagnet": false, "largest_spin_moment_within_a_sphere_μB": 4.21}, "structure": {"cell": {"a": 14.67, "b": 3.956, "c": 6.97, "beta": 118.26}, "sites": [["Mn", "2a", 0, 0, 0], ["Cr", "2a", 0.2628, 0, 0.3004], ["Nb", "2a", 0.7599, 0, 0.7363], ["Te", "2a", 0.1245, 0, 0.4608], ["Te", "2a", 0.3715, 0, 0.0582], ["Te", "2a", 0.6452, 0, -0.0043], ["Te", "2a", 0.8932, 0, 0.55]], "relaxed_in": "r²SCAN", "starting_structure": "a calculated one from the Open Quantum Materials Database"}, "ground_state": {"method": "r²SCAN", "program": "dft", "energy_above_hull_meV_per_atom": 92, "magnetic_order": "antiferromagnetic"}, "notes_on_the_results": {"notes": ["It isn't an altermagnet, since a translation takes one spin's atoms to the other's, which makes the two spins' bands the same at every k-point. None of the orders that were searched is one."]}}